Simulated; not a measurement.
{"material": "monolayer MoSe₂ on Fe(100)", "family": "contacts to monolayer semiconductors", "design": {"channel": "MoSe2", "contact": "Fe", "face": "(100)"}, "system": "monolayer MoSe₂ on Fe(100)", "channel": "MoSe₂", "contact": "Fe", "contact_structure": "bcc", "contact_face": "(100)", "method": "One unstrained sheet on a slab of the contact, relaxed in r²SCAN+rVV10 by our DFT code, with 0.1 eV of Gaussian smearing, from a structure that the learned potential PET-MAD had chosen and relaxed. The free sheet's HSE06 band edges, with spin–orbit shifts from r²SCAN in VASP, are placed by the electrostatic potential at the sheet's innermost atoms. The values are the cells' weighted mean.", "check_against_measurements": {"summary": "Against published spectra of 18 monolayers on clean conductors (such as those of Bruix et al.), hole barriers were 0.20 eV off (root mean square, and 0.64 at worst), and the change from one channel to another 0.13 eV off, while three monolayer transistors' electron barriers (Xing et al. and Liu et al.) were 0.16 to 0.63 eV under the calculated ones. The change from one contact to another is much less sure: in those spectra it was 0.23 eV off, no better than predicting no change (0.20), and in devices, mostly of thicker flakes that were calculated as one sheet, it was 0.34 eV off against 0.42, a gain that rests on one laboratory's series, with only 5 of 14 large calculated changes measured at half their size or more. One more measured contact gave no result, as its relaxation didn't settle. A later comparison, with one spectrum each of MoSSe, WSSe, PtTe₂, phosphorene, arsenene and PbI₂ (such as that of Sakano et al.), was worse: their hole barriers were 0.38 eV off (0.73 for phosphorene), and a change of channel 0.41 eV, against 0.73 for predicting none. Beyond those, only the dichalcogenides of Mo and W, PtSe₂, InSe and GaSe were compared. The other properties, the metallic compounds and most of the other contacts weren't.", "properties": {"electron barrier": {"bar": "missed, with an error of 0.23 eV in a change of contact in spectra, against 0.20 for predicting no change, though it met the bar in devices and, over all the spectra, for a change of channel", "least_change_taken_as_resolved": "0.45 eV"}, "hole barrier": {"bar": "missed, with an error of 0.23 eV in a change of contact in spectra, against 0.20 for predicting no change, though it met the bar in devices and, over all the spectra, for a change of channel", "least_change_taken_as_resolved": "0.45 eV"}}, "failed": {"a barrier's change between two contacts, against spectra": "an error in a change of 0.23 eV, against a bar of 0.40 and 0.20 for predicting no change, though it beat that against devices"}}, "limits": "This is an ideal, clean and static contact to an undoped sheet, unlike a metal that is evaporated straight onto one. The free sheet's edges are moved rigidly, which leaves out the contact's screening of the gap and the mixing of their states. Barriers read from transistors can be far lower. Only pure Fe, Co and Ni have spin, and no charge density wave is looked for. The sheet can shift one thin slab's work function by up to about 0.3 eV.", "caution": "Some of these results are doubtful; see the notes after them.", "definitions": "The electron barrier is the sheet's conduction edge less the Fermi level, and the hole barrier the Fermi level less its valence edge. The spacing is between the two facing planes of atoms. The work of separation parts the two without letting either relax.", "free_sheet": {"structure": "2H", "lattice_A": [3.304, 3.304], "ionisation_energy_eV": 5.622, "electron_affinity_eV": 3.817}, "values": {"electron_barrier_eV": 0.508, "hole_barrier_eV": 1.297, "work_function_of_slab_underside_eV": 3.839, "vacuum_level_change_on_adding_sheet_eV": 0.482, "rigid_work_of_separation_J_per_m2": 1.124, "spacing_between_outer_planes_A": 2.438}, "cells": [{"contact_thickness": "6 planes", "contact_strains": [0.0118, 0.0014], "area_A2": 66.16, "weight": 0.5, "values": {"electron_barrier_eV": 0.521, "hole_barrier_eV": 1.284, "work_function_of_slab_underside_eV": 3.873, "vacuum_level_change_on_adding_sheet_eV": 0.464, "rigid_work_of_separation_J_per_m2": 1.09, "spacing_between_outer_planes_A": 2.445}, "largest_force_eV_per_A": 0.141, "structure_from_learned_potential": {"cell_A": [[0.0, 5.722, 0.0], [-11.563, -2.861, 0.0], [0.0, 0.0, 25.598]], "symbols": ["Mo", "Se", "Se", "Mo", "Se", "Se", "Mo", "Se", "Se", "Mo", "Se", "Se", "Mo", "Se", "Se", "Mo", "Se", "Se", "Mo", "Se", "Se", "Fe", "Fe", "Fe", "Fe", "Fe", "Fe", "Fe", "Fe", "Fe", "Fe", "Fe", "Fe", "Fe", "Fe", "Fe", "Fe", "Fe", "Fe", "Fe", "Fe", "Fe", "Fe", "Fe", "Fe", "Fe", "Fe", "Fe", "Fe", "Fe", "Fe", "Fe", "Fe", "Fe", "Fe", "Fe", "Fe", "Fe", "Fe", "Fe", "Fe", "Fe", "Fe", "Fe", "Fe", "Fe", "Fe", "Fe", "Fe"], "positions_A": [[-20.771, 3.843, 16.921], [-20.746, 5.748, 18.586], [-20.755, 5.758, 15.27], [-17.447, 3.816, 16.911], [-17.445, 5.727, 18.568], [-17.444, 5.733, 15.289], [-19.103, 6.703, 16.932], [-19.105, 8.613, 18.57], [-19.126, 8.581, 15.23], [-14.131, 3.841, 16.917], [-14.151, 5.745, 18.587], [-14.133, 5.758, 15.28], [-15.789, 6.702, 16.927], [-15.79, 8.611, 18.568], [-15.772, 8.573, 15.201], [-10.834, 3.857, 16.942], [-10.843, 5.762, 18.598], [-10.887, 5.75, 15.261], [-12.496, 6.716, 16.947], [-12.491, 8.627, 18.593], [-12.445, 8.601, 15.251], [0.133, 0.014, 12.989], [-3.204, -0.168, 13.019], [-5.762, 0.144, 12.854], [-8.335, -0.174, 13.005], [-0.15, 2.924, 12.984], [-2.644, 3.03, 12.998], [-5.78, 2.525, 13.032], [-8.936, 3.034, 12.995], [-1.447, 4.555, 11.876], [-4.502, 4.112, 11.919], [-7.047, -1.609, 11.929], [-10.134, -1.164, 11.907], [-1.562, 1.248, 11.924], [-4.122, 1.594, 11.88], [-7.436, 1.592, 11.886], [-9.988, 1.247, 11.931], [-2.891, 2.861, 10.565], [-5.781, 2.861, 10.565], [-8.672, 2.861, 10.565], [0.0, 0.0, 10.565], [-2.891, 0.0, 10.565], [-5.781, 0.0, 10.565], [-8.672, 0.0, 10.565], [0.0, 2.861, 10.565], [-4.336, 1.43, 9.329], [-7.227, 1.43, 9.329], [-10.118, 1.43, 9.329], [-1.445, 4.292, 9.329], [-4.336, 4.292, 9.329], [-7.227, -1.43, 9.329], [-10.118, -1.43, 9.329], [-1.445, 1.43, 9.329], [-5.781, 0.0, 8.021], [-8.672, 0.0, 8.021], [0.0, 2.861, 8.021], [-2.891, 2.861, 8.021], [-5.781, 2.861, 8.021], [-8.672, 2.861, 8.021], [0.0, 0.0, 8.021], [-2.891, 0.0, 8.021], [-7.227, -1.43, 7.0], [-10.118, -1.43, 7.0], [-1.445, 1.43, 7.0], [-4.336, 1.43, 7.0], [-7.227, 1.43, 7.0], [-10.118, 1.43, 7.0], [-1.445, 4.292, 7.0], [-4.336, 4.292, 7.0]]}, "structure_after_dft": {"cell_A": [[0.0, 5.722, 0.0], [-11.563, -2.861, 0.0], [0.0, 0.0, 25.598]], "symbols": ["Mo", "Se", "Se", "Mo", "Se", "Se", "Mo", "Se", "Se", "Mo", "Se", "Se", "Mo", "Se", "Se", "Mo", "Se", "Se", "Mo", "Se", "Se", "Fe", "Fe", "Fe", "Fe", "Fe", "Fe", "Fe", "Fe", "Fe", "Fe", "Fe", "Fe", "Fe", "Fe", "Fe", "Fe", "Fe", "Fe", "Fe", "Fe", "Fe", "Fe", "Fe", "Fe", "Fe", "Fe", "Fe", "Fe", "Fe", "Fe", "Fe", "Fe", "Fe", "Fe", "Fe", "Fe", "Fe", "Fe", "Fe", "Fe", "Fe", "Fe", "Fe", "Fe", "Fe", "Fe", "Fe", "Fe"], "positions_A": [[-20.749, 3.832, 17.421], [-20.732, 5.737, 19.08], [-20.73, 5.741, 15.748], [-17.44, 3.83, 17.402], [-17.435, 5.73, 19.068], [-17.436, 5.748, 15.745], [-19.084, 6.699, 17.422], [-19.086, 8.608, 19.069], [-19.108, 8.583, 15.711], [-14.125, 3.83, 17.413], [-14.142, 5.734, 19.075], [-14.139, 5.746, 15.748], [-15.787, 6.699, 17.419], [-15.787, 8.609, 19.063], [-15.773, 8.581, 15.702], [-10.821, 3.834, 17.429], [-10.833, 5.742, 19.084], [-10.85, 5.735, 15.744], [-12.489, 6.698, 17.43], [-12.481, 8.606, 19.081], [-12.455, 8.59, 15.734], [-0.014, 0.004, 13.3], [-2.899, 0.0, 13.317], [-5.788, 0.008, 13.317], [-8.677, 0.006, 13.301], [0.041, 2.875, 13.292], [-2.864, 2.875, 13.264], [-5.794, 2.871, 13.246], [-8.708, 2.871, 13.267], [-1.444, 4.297, 11.911], [-4.336, 4.29, 11.912], [-7.238, -1.432, 11.912], [-10.116, -1.425, 11.901], [-1.441, 1.431, 11.917], [-4.335, 1.434, 11.91], [-7.232, 1.432, 11.904], [-10.115, 1.429, 11.89], [-2.891, 2.861, 10.48], [-5.781, 2.861, 10.48], [-8.672, 2.861, 10.48], [0.0, 0.0, 10.48], [-2.891, 0.0, 10.48], [-5.781, 0.0, 10.48], [-8.672, 0.0, 10.48], [0.0, 2.861, 10.48], [-4.336, 1.43, 9.051], [-7.227, 1.43, 9.051], [-10.118, 1.43, 9.051], [-1.445, 4.292, 9.051], [-4.336, 4.292, 9.051], [-7.227, -1.43, 9.051], [-10.118, -1.43, 9.051], [-1.445, 1.43, 9.051], [-5.781, 0.0, 7.618], [-8.672, 0.0, 7.618], [0.0, 2.861, 7.618], [-2.891, 2.861, 7.618], [-5.781, 2.861, 7.618], [-8.672, 2.861, 7.618], [0.0, 0.0, 7.618], [-2.891, 0.0, 7.618], [-7.227, -1.43, 6.277], [-10.118, -1.43, 6.277], [-1.445, 1.43, 6.277], [-4.336, 1.43, 6.277], [-7.227, 1.43, 6.277], [-10.118, 1.43, 6.277], [-1.445, 4.292, 6.277], [-4.336, 4.292, 6.277]]}}, {"contact_thickness": "7 planes", "contact_strains": [0.0118, 0.0014], "area_A2": 66.16, "weight": 0.5, "values": {"electron_barrier_eV": 0.495, "hole_barrier_eV": 1.31, "work_function_of_slab_underside_eV": 3.806, "vacuum_level_change_on_adding_sheet_eV": 0.499, "rigid_work_of_separation_J_per_m2": 1.158, "spacing_between_outer_planes_A": 2.432}, "largest_force_eV_per_A": 0.031, "structure_from_learned_potential": {"cell_A": [[0.0, 5.722, 0.0], [-11.563, -2.861, 0.0], [0.0, 0.0, 26.798]], "symbols": ["Mo", "Se", "Se", "Mo", "Se", "Se", "Mo", "Se", "Se", "Mo", "Se", "Se", "Mo", "Se", "Se", "Mo", "Se", "Se", "Mo", "Se", "Se", "Fe", "Fe", "Fe", "Fe", "Fe", "Fe", "Fe", "Fe", "Fe", "Fe", "Fe", "Fe", "Fe", "Fe", "Fe", "Fe", "Fe", "Fe", "Fe", "Fe", "Fe", "Fe", "Fe", "Fe", "Fe", "Fe", "Fe", "Fe", "Fe", "Fe", "Fe", "Fe", "Fe", "Fe", "Fe", "Fe", "Fe", "Fe", "Fe", "Fe", "Fe", "Fe", "Fe", "Fe", "Fe", "Fe", "Fe", "Fe", "Fe", "Fe", "Fe", "Fe", "Fe", "Fe", "Fe", "Fe"], "positions_A": [[-20.475, 0.985, 18.132], [-20.467, 2.894, 19.795], [-20.457, 2.895, 16.502], [-17.177, 0.983, 18.128], [-17.181, 2.892, 19.791], [-17.19, 2.895, 16.502], [-18.824, 3.87, 18.145], [-18.825, 5.777, 19.787], [-18.825, 5.718, 16.367], [-13.882, 1.002, 18.145], [-13.875, 2.916, 19.794], [-13.878, 2.919, 16.512], [-15.538, 3.872, 18.147], [-15.532, 5.776, 19.794], [-15.519, 5.727, 16.394], [-10.547, 1.01, 18.15], [-10.558, 2.915, 19.798], [-10.566, 2.87, 16.411], [-12.209, 3.866, 18.149], [-12.216, 5.78, 19.794], [-12.205, 5.779, 16.51], [0.096, -0.166, 14.214], [-2.663, 0.243, 14.257], [-5.994, -0.093, 14.226], [-8.477, -0.104, 14.228], [-0.237, 3.103, 14.259], [-2.982, 2.696, 14.21], [-5.574, 2.899, 14.301], [-8.869, 2.912, 14.292], [-1.687, 4.279, 13.102], [-4.2, 4.464, 13.184], [-7.22, -1.681, 13.098], [-10.262, -1.259, 13.185], [-1.205, 1.413, 13.097], [-4.403, 1.199, 13.151], [-7.227, 1.635, 13.129], [-10.05, 1.201, 13.154], [-2.891, 2.861, 11.815], [-5.781, 2.861, 11.815], [-8.672, 2.861, 11.815], [0.0, 0.0, 11.815], [-2.891, 0.0, 11.815], [-5.781, 0.0, 11.815], [-8.672, 0.0, 11.815], [0.0, 2.861, 11.815], [-4.336, 1.43, 10.586], [-7.227, 1.43, 10.586], [-10.118, 1.43, 10.586], [-1.445, 4.292, 10.586], [-4.336, 4.292, 10.586], [-7.227, -1.43, 10.586], [-10.118, -1.43, 10.586], [-1.445, 1.43, 10.586], [-5.781, 0.0, 9.336], [-8.672, 0.0, 9.336], [0.0, 2.861, 9.336], [-2.891, 2.861, 9.336], [-5.781, 2.861, 9.336], [-8.672, 2.861, 9.336], [0.0, 0.0, 9.336], [-2.891, 0.0, 9.336], [-7.227, -1.43, 8.047], [-10.118, -1.43, 8.047], [-1.445, 1.43, 8.047], [-4.336, 1.43, 8.047], [-7.227, 1.43, 8.047], [-10.118, 1.43, 8.047], [-1.445, 4.292, 8.047], [-4.336, 4.292, 8.047], [-8.672, 2.861, 7.0], [-11.563, -2.861, 7.0], [-2.891, 0.0, 7.0], [-5.781, 0.0, 7.0], [-8.672, 0.0, 7.0], [-11.563, 0.0, 7.0], [-2.891, 2.861, 7.0], [-5.781, 2.861, 7.0]]}, "structure_after_dft": {"cell_A": [[0.0, 5.722, 0.0], [-11.563, -2.861, 0.0], [0.0, 0.0, 26.798]], "symbols": ["Mo", "Se", "Se", "Mo", "Se", "Se", "Mo", "Se", "Se", "Mo", "Se", "Se", "Mo", "Se", "Se", "Mo", "Se", "Se", "Mo", "Se", "Se", "Fe", "Fe", "Fe", "Fe", "Fe", "Fe", "Fe", "Fe", "Fe", "Fe", "Fe", "Fe", "Fe", "Fe", "Fe", "Fe", "Fe", "Fe", "Fe", "Fe", "Fe", "Fe", "Fe", "Fe", "Fe", "Fe", "Fe", "Fe", "Fe", "Fe", "Fe", "Fe", "Fe", "Fe", "Fe", "Fe", "Fe", "Fe", "Fe", "Fe", "Fe", "Fe", "Fe", "Fe", "Fe", "Fe", "Fe", "Fe", "Fe", "Fe", "Fe", "Fe", "Fe", "Fe", "Fe", "Fe"], "positions_A": [[-20.491, 0.963, 18.698], [-20.475, 2.866, 20.362], [-20.481, 2.882, 17.04], [-17.175, 0.962, 18.694], [-17.185, 2.865, 20.358], [-17.181, 2.884, 17.038], [-18.831, 3.837, 18.707], [-18.831, 5.745, 20.353], [-18.836, 5.716, 16.987], [-13.867, 0.966, 18.717], [-13.884, 2.874, 20.375], [-13.889, 2.875, 17.042], [-15.533, 3.835, 18.716], [-15.531, 5.743, 20.365], [-15.502, 5.72, 17.009], [-10.567, 0.973, 18.72], [-10.57, 2.881, 20.37], [-10.6, 2.861, 17.019], [-12.232, 3.829, 18.72], [-12.219, 5.737, 20.377], [-12.206, 5.733, 17.04], [0.015, 0.002, 14.614], [-2.851, 0.01, 14.58], [-5.764, 0.017, 14.548], [-8.703, 0.014, 14.556], [-0.031, 2.87, 14.589], [-2.895, 2.861, 14.618], [-5.778, 2.869, 14.617], [-8.68, 2.869, 14.622], [-1.446, 4.291, 13.223], [-4.333, 4.292, 13.228], [-7.227, -1.43, 13.229], [-10.121, -1.43, 13.225], [-1.444, 1.431, 13.218], [-4.332, 1.434, 13.222], [-7.23, 1.435, 13.222], [-10.119, 1.435, 13.22], [-2.891, 2.861, 11.803], [-5.781, 2.861, 11.803], [-8.672, 2.861, 11.803], [0.0, 0.0, 11.803], [-2.891, 0.0, 11.803], [-5.781, 0.0, 11.803], [-8.672, 0.0, 11.803], [0.0, 2.861, 11.803], [-4.336, 1.43, 10.385], [-7.227, 1.43, 10.385], [-10.118, 1.43, 10.385], [-1.445, 4.292, 10.385], [-4.336, 4.292, 10.385], [-7.227, -1.43, 10.385], [-10.118, -1.43, 10.385], [-1.445, 1.43, 10.385], [-5.781, 0.0, 8.975], [-8.672, 0.0, 8.975], [0.0, 2.861, 8.975], [-2.891, 2.861, 8.975], [-5.781, 2.861, 8.975], [-8.672, 2.861, 8.975], [0.0, 0.0, 8.975], [-2.891, 0.0, 8.975], [-7.227, -1.43, 7.536], [-10.118, -1.43, 7.536], [-1.445, 1.43, 7.536], [-4.336, 1.43, 7.536], [-7.227, 1.43, 7.536], [-10.118, 1.43, 7.536], [-1.445, 4.292, 7.536], [-4.336, 4.292, 7.536], [-8.672, 2.861, 6.208], [-11.563, -2.861, 6.208], [-2.891, 0.0, 6.208], [-5.781, 0.0, 6.208], [-8.672, 0.0, 6.208], [-11.563, 0.0, 6.208], [-2.891, 2.861, 6.208], [-5.781, 2.861, 6.208]]}}], "notes_on_the_results": {"notes": ["the sheet is chemically bound, by over 1 J/m², so mixed states may lie in its gap, and the barriers only say where the free sheet's edges would lie"]}, "run_times": ["starting structure from the learned potential PET-MAD, 2 runs (69 to 77 atoms): 57 to 99 s each on 16 vCPUs (AMD EPYC, Intel Xeon).", "r²SCAN+rVV10 relaxation in our DFT code, 4 runs (69 to 77 atoms): 2,277 to 5,497 s each on 60 vCPUs (AMD EPYC).", "r²SCAN+rVV10 single point in our DFT code, 2 runs (69 to 77 atoms): 805 to 2,027 s each on 60 vCPUs (AMD EPYC).", "r²SCAN+rVV10 single points on the whole and its two parts in our DFT code, 2 runs (69 to 77 atoms): 469 to 586 s each on 60 vCPUs (AMD EPYC)."]}